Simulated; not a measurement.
{"formula": "Mo4ZnGaC2", "space_group": "P-6m2", "property": "orbital make-up of the electronic states", "method": {"name": "r²SCAN, with Löwdin's projections of the states", "program": "our DFT code", "known_error": "In our tests on 61 crystals, our DFT code and VASP agreed within 0.05 eV on a centre and 1 point on a share nine times in ten, but another choice of orbitals often changes a share by 10 to 60% of itself, and typically moves a centre by 0.1 eV, or by 0.3 for an early metal's d and 0.7 for a metal's p."}, "notes": ["Our DFT code projects the states on free atoms' orbitals, made orthogonal by Löwdin's method, and our own script averages over energy, so counts and shares are approximate.", "A shell's centre is the mean energy of the middle 80% of its filled states, over all its element's atoms, and its marks are the means around their 10% and 90% points. Its count includes its share of the bonds, so a formally empty shell has one too.", "In our tests against measurement (in arXiv:1505.05245 and arXiv:2007.11150), r²SCAN put the d states of Zn and Cd 1.6 to 3.2 eV too high.", "Energies are from the Fermi level, and states are counted down to −17 eV. A shell may have gaps between its marks, so its centre is a mean and needn't be a level. Weight in a distant band can pull a mark far out, and the centre too.", "Densities of states are of both spins, and are converged to about 5%, except beside narrow peaks and in dips. Those at the Fermi level are averaged over about 0.1 eV, so beside a steep edge they take in its tail.", "The rest of the states lies in shells that aren't named, such as most elements' outer s, or in no orbital, as between the atoms. Most metals' empty p shells aren't projected on, so their neighbours' counts and shares take in part of that weight."], "values": {"filled_shells": {"Mo 4d": {"electrons_per_atom": 5.2, "centre_eV": -3.41, "lower_mark_eV": -7.8, "upper_mark_eV": -0.6}, "Zn 3d": {"electrons_per_atom": 9.9, "centre_eV": -7.06, "lower_mark_eV": -7.3, "upper_mark_eV": -6.6}, "Ga 4s": {"electrons_per_atom": 1.1, "centre_eV": -7.02, "lower_mark_eV": -9.6, "upper_mark_eV": -4.1}, "Ga 4p": {"electrons_per_atom": 2.1, "centre_eV": -3.72, "lower_mark_eV": -8.1, "upper_mark_eV": -1.5}, "C 2p": {"electrons_per_atom": 3.1, "centre_eV": -5.74, "lower_mark_eV": -7.1, "upper_mark_eV": -3.8}}, "states_at_the_fermi_level_per_eV_per_atom": 0.46, "mean_states_per_eV_per_atom_in_ranges_from_the_fermi_level": {"−1.5 to 0 eV": 0.46, "−0.3 to 0 eV": 0.51, "0 to 0.3 eV": 0.49, "0 to 1.5 eV": 0.73}, "shares_at_the_fermi_level_percent": {"Mo 4d": 85, "C 2p": 4, "Ga 4p": 3, "Ga 4s": 2, "the rest": 5}, "states_at_the_fermi_level_per_eV_per_atom_of_its_element": {"Mo 4d": 0.79, "Zn 3d": 0.013, "Ga 4s": 0.065, "Ga 4p": 0.12, "C 2p": 0.068}}, "structure": {"cell": {"a": 3.041, "c": 13.181}, "sites": [["Mo", "2g", 0, 0, 0.341], ["Mo", "2h", "1/3", "2/3", 0.1637], ["Zn", "1a", 0, 0, 0], ["Ga", "1d", "1/3", "2/3", 0.5], ["C", "2i", "2/3", "1/3", 0.2507]], "relaxed_in": "r²SCAN", "starting_structure": "a calculated one from the Open Quantum Materials Database"}, "ground_state": {"method": "r²SCAN", "program": "our DFT code", "energy_above_hull_meV_per_atom": 90, "magnetic_order": "none"}, "notes_on_the_results": {"notes": ["Within 1.5 eV of the Fermi level the density of states, per eV and atom and averaged over about 0.1 eV, is highest (1.17) at +1.20 eV. Within 1.5 eV of the Fermi level it is lowest (0.25) at −1.15 eV."]}, "run_times": {"this_property": ["Our DFT code, r²SCAN single point with density of states (8 atoms, 507 k-points, 3,125-point k-mesh for the density of states): 49 s on 4 vCPUs (AMD EPYC)."]}}